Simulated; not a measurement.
{"formula": "NiIn", "space_group": "P6/mmm", "property": "vacancy", "of": {"defect": "In vacancy", "site": ["In", "2d", "1/3", "2/3", 0.5], "charge": 0}, "method": {"name": "r²SCAN supercell, relaxed in a fixed cell", "program": "dft", "known_error": "In 25 pure metals the vacancy's energy was 0.3 eV from the measured one on average and up to 1.1 eV off; no alloy or metallic compound was checked, and of magnetic compounds only two oxides, whose O vacancies were 0.3 and 0.9 eV too high."}, "notes": ["It is in a supercell of 48 atoms that repeats every 10.1 Å.", "In the compound the chemical potential of In is at most its element's, and wherever it is lower, the vacancy costs less by as much.", "An element's sites are numbered in the order in which the structure lists them."], "caution": "The crystal's structure or ground state is in some doubt; see the notes after the results.", "values": {"formation_energy_with_its_atom_put_in_its_element_eV": 2.29, "the_same_with_no_atom_moved_eV": 2.64, "element_as": "tetragonal In (space group I4/mmm)", "change_of_net_moment_muB": 0.0}, "structure": {"cell": {"a": 5.222, "c": 4.323}, "sites": [["Ni", "3f", 0.5, 0, 0], ["In", "1a", 0, 0, 0], ["In", "2d", "1/3", "2/3", 0.5]], "relaxed_in": "r²SCAN", "starting_structure": "a calculated one from the Materials Project"}, "ground_state": {"method": "r²SCAN", "program": "dft", "energy_above_hull_meV_per_atom": 0, "magnetic_order": "none"}, "notes_on_the_results": {"notes": ["Of the sites that DFT relaxed, the cheapest is In2.", "Relaxing moves the nearest atoms: 6 Ni by 0.03 Å outwards on average; 3 In by 0.27 Å inwards on average.", "A learned potential (PET-OMat) gave DFT its first guesses, and found no other low minimum by pushing the atoms around this vacancy. Also relaxed: In1, 0.76 eV higher (its largest move is In's 0.03 Å).", "The remaining notes are on the crystal's structure and ground state.", "Learned potentials relaxed some other structures of this formula and put them higher, and DFT didn't calculate them, so one may still be lower."]}, "run_times": {"this_property": ["The learned potential PET-OMat, relaxations of a supercell with a vacancy (47 atoms, 2 defect positions): 26 s on 16 vCPUs (Intel Xeon).", "r²SCAN relaxation in a fixed cell, 3 runs (3×3×3 k-mesh): from 2.2 min (47 atoms, 4 steps) to 6.0 min (48 atoms, 5 steps) on 16 vCPUs (AMD EPYC), summing to 12 min.", "r²SCAN single point, 7 runs (47 atoms): from 26 s (3×3×3 k-mesh) to 9.8 min (3×3×3 k-mesh, spin-polarised) on 16 vCPUs (AMD EPYC), summing to 26 min.", "r²SCAN single point, 2 runs (6 atoms): 6 s (216 k-points) and 30 s (1,728 k-points) on 4 vCPUs (AMD EPYC).", "Together these used 10 vCPU-hours.", "Its runs, timed or not, include those on the perfect crystal, but not any shared ones behind its element's energy."]}}